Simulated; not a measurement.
{"step": "Mo(PhEt)2* → Mo(cyclo[C(CHCH3)CHCHCHCHCH])(PhEt)* + H*", "covered_by": "NH*, 16 in the cell, or 9.1 a nm²", "abbreviations": {"PhEt": "ethylbenzene, C8H10"}, "face": "Mo(110)", "about": "Part of a network of reactions for the thermal atomic layer deposition of Mo on itself. The slab was cut from the crystal at rev-vdW-DF2's lattice (a = 3.149 Å), and is 6.7 Å thick, with its lowest 50% of atoms held. In rev-vdW-DF2's tests of this slab with Cl, CO and an adatom, a finer k-mesh than the energies' moved an energy of adsorption by up to 0.03 eV (1.5%), a wider cell (where the site was the same) by 0.02 eV (0.8%), and more held layers by 0.02 eV (0.9%), where the percentages are of those energies' mean size. ", "method": "Plane-wave PAW DFT in our DFT code. rev-vdW-DF2 made the structures and vibrations, from starts that learned potentials proposed, and r²SCAN+rVV10, optB88-vdW and RPBE are single points on those structures. optB88-vdW is close kin to rev-vdW-DF2, so their agreement shows little. RPBE has no dispersion, so it binds large fragments too weakly, to the slab and to each other. A star marks what is adsorbed. Energies are electronic, with no zero-point energy unless they say so. PET-MAD ran with D3 dispersion. The slab is Mo100, with its lowest 50 atoms held, in a cell of 1.75 nm² by 27.5 Å, with a dipole correction. Its k-mesh is 2×2 shifted for structures and 3×3 for energies, which are extrapolated from a Gaussian smearing of 0.2 eV. Each energy had a search for lower electronic states. rev-vdW-DF2's also tested for a magnet, and the other methods have spin only where it found one. In a bond or a structure the slab's atoms are marked (s) and the layer's (l), and z is from the slab's highest atom under the layer alone. Atoms count as bonded within 1.22 times the sum of their covalent radii plus 0.1 Å, and hollows of different stacking aren't told apart. Wavenumbers are with the slab held still, so by the reduced mass the stretch of a bond to one of its atoms is too low, by up to about half where that atom is much the lighter. The layer is held still too, so the stretch of a heavy atom's bond to one of its light atoms can be several times too low. The layer's copies are spectators, and whatever the equation names is added to them. Every structure has that same count, which stay whole on the slab but are arranged anew, and its energy is taken against the layer alone, as its own search arranged it, which needn't be the lowest way. What is added can squeeze the spectators into the rest of a small cell, which can cost more than on a wide face at this coverage. Only a metal atom that is added, bare or in a complex, may bond to spectators, and not if one of its ligands is their like. Any other bond to one counts as another species, and so as another step. Whether such a layer would form, or last at a process's temperature, isn't tested here. Each reactant and product is at its lowest found, in a cell of its own with the whole layer. But Mo(PhEt)2* was sought by landing the free molecule, so a lower form may lie behind a barrier. A path may pass through such a form, and the values still count from the given one.", "the_layer_alone_in_rev-vdW-DF2": {"copies_by_their_bonds": {"N to 3 Mo": 11, "N to 4 Mo": 5}}, "search": "The learned potential PET-MAD began 18 scans and 40 guesses with the bonds half made, tried tops in 64 further arrangements of the spectators, and refined the lowest. DFT tried 2 of its lowest paths, and a lower one may exist. Moves between sites, of the spectators too, are taken to be faster than the step.", "known_errors": ["Against 15 barriers of small molecules on Ru, Rh, Ir and NiAl, derived from measurements (three are those of functionals that match molecular beams, one of them RPBE), the mean absolute error was 0.41 eV (46% of the mean size) in rev-vdW-DF2, 0.50 (55%) in r²SCAN+rVV10, 0.35 (39%) in optB88-vdW and 0.16 (18%) in RPBE. On average rev-vdW-DF2 put the 7 from the gas 0.56 eV (77%) too low, the 5 splittings on the surface 0.29 eV (31%) too low and the 3 recombinations 0.28 eV (22%) too high. In rev-vdW-DF2, 29 differences between them of over 0.2 eV (0.87 on average) were 58% off, and 86% had the right sign. So rev-vdW-DF2 missed our pass mark (0.2 eV and 25%, with differences under 50% off and 85% right in sign). RPBE met it. Trends between faces are barely tested. No measured case had a halogen, a precursor or a large ligand, or was on Mo or a silicide.", "In all 26 whole reactions that were checked against tabulated enthalpies (of metal halides, carbonyls and RuO₄), all four methods put the way from the gaseous precursor to the film too far uphill, by a mean 1.6 to 1.9 eV a molecule (47% to 57% of the mean size). Their spread doesn't show this error, and how it's shared among the steps is unknown.", "That check is of clean faces. Among spectators only two values were checked, water's binding among O on Ru and CO's barrier to burning among O on Rh (with 0.44 of a layer, against the measured 0.5), and the mean absolute error was 0.18 eV (20% of the mean size) in rev-vdW-DF2, 0.33 (37%) in r²SCAN+rVV10, 0.18 (21%) in optB88-vdW and 0.27 (30%) in RPBE. These are too few for a pass.", "A lower arrangement may exist. A fragment that is no step's reactant has seldom had such a start.", "Of 161 random states and tops on covered faces, a search twice as long from another seed found one lower by over 0.1 eV for 29 (18%), by 1.12 eV at most, and only a higher one for 25. It found one for 1 of the 2 that had none.", "In 14 random cases with no spin in the narrower cells, VASP's r²SCAN+rVV10 gave the saddles' heights over their two ends within 0.008 eV of this program's on average (1.0% of their mean size), and 0.04 eV at worst."], "outcome": "The top is a saddle that was converged on DFT's forces, with a negative curvature along its mode. DFT relaxations from its two sides gave the structures before and after it. Those could stop at 0.05 eV/Å, so either may be a shelf and no true minimum.", "top_above_the_reactants_eV": {"covered": {"rev-vdW-DF2": 0.49, "r²SCAN+rVV10": 0.33, "optB88-vdW": 0.85, "RPBE": 2.23, "range": "1.90 eV, 195% of their mean size (0.52 eV without RPBE)"}, "clean": {"rev-vdW-DF2": 0.38, "r²SCAN+rVV10": 0.4, "optB88-vdW": 0.44, "RPBE": 0.46}}, "top_above_the_free_molecule_eV": {"covered": {"r²SCAN+rVV10": -0.73, "optB88-vdW": -0.24, "RPBE": 2.74, "signs": "differ, but only by RPBE's"}, "clean": {"rev-vdW-DF2": -1.82, "r²SCAN+rVV10": -2.12, "optB88-vdW": -1.66, "RPBE": 0.68}}, "rise_of_the_top_from_the_clean_face_eV": {"r²SCAN+rVV10": 1.38, "optB88-vdW": 1.42, "RPBE": 2.06, "signs": "agree"}, "rates": {"about": "By transition-state theory, at kT/h over the highest in free energy of the top and the two sides, with no tunnelling, diffusion or count of equivalent paths. Where two fragments meet, a constant is per site, and is to be multiplied by both coverages. The adsorbate's atoms vibrate harmonically on a rigid slab, with imaginary modes and those under 50 cm⁻¹ raised to that, which understates the entropy of what is loosely bound. They leave out the layer's own vibrations and the entropy of its arrangements. The products apart have no energy here, so no rise to them is counted.", "°C": [200, 300, 400], "forward": {"rev-vdW-DF2_zero_point_change_to_the_top_eV": -0.29, "rev-vdW-DF2_prefactor_over_the_top_at_300_°C_per_s": "5.7e+11", "log10_rate_constant_per_s": {"rev-vdW-DF2": [9.6, 10.0, 10.4], "r²SCAN+rVV10": [11.3, 11.5, 11.6], "optB88-vdW": [5.7, 6.9, 7.7], "RPBE": [-9.0, -5.2, -2.6], "range": [20.3, 16.7, 14.2], "range_without_RPBE": [5.6, 4.6, 3.9]}}, "from_the_gas": {"about": "Of an ideal gas that is trapped at every collision, and then either leaves or takes this step, on 15 sites a nm². It assumes a free way to where the path begins, which may be a ready hole in the layer, so the real chance may be orders of magnitude lower.", "collisions_per_site_and_s_at_10_Pa": [4600.0, 4200.0, 3900.0], "log10_chance_per_collision_if_the_way_in_is_free": {"rev-vdW-DF2": [-0.3, -1.0, -1.6], "r²SCAN+rVV10": [0.0, 0.0, 0.0], "optB88-vdW": [-1.5, -2.1, -2.5], "RPBE": [-33.2, -28.3, -24.8], "range": [33.2, 28.3, 24.8], "range_without_RPBE": [1.5, 2.1, 2.5]}}}, "in_rev-vdW-DF2": {"apart": {"Mo(PhEt)2*": "no bond to the slab"}, "along_the_path": {"before": {"eV_against_the_top_on_the_structures_mesh": -0.24, "parting_C24–H26_Å": 1.14, "bonded": "C to 1 Mo (×4); C to 2 Mo"}, "top": {"eV_against_the_top_on_the_structures_mesh": 0.0, "parting_C24–H26_Å": 1.48, "bonded": "C to 1 Mo (×6); H to 1 Mo; C to 2 Mo"}, "after": {"eV_against_the_top_on_the_structures_mesh": -0.36, "parting_C24–H26_Å": 2.21, "bonded": "C to 1 Mo (×6); H to 3 Mo; C to 2 Mo"}}, "at_the_top": {"bonds_to_the_slab_Å": {"C24–Mo(s)": [2.5], "H26–Mo(s)": [1.84], "C27–Mo(s)": [2.6], "C28–Mo(s)": [2.33], "C30–Mo(s)": [2.37], "C32–Mo(s)": [2.41], "C34–Mo(s)": [2.58, 2.61], "C36–Mo(s)": [2.36]}, "own_bonds_Å": {"C2–C6": 1.53, "Mo1–C9": 2.25, "C6–C9": 1.51, "Mo1–C10": 2.24, "C9–C10": 1.43, "Mo1–C12": 2.25, "C10–C12": 1.43, "Mo1–C14": 2.28, "C12–C14": 1.42, "Mo1–C16": 2.24, "C14–C16": 1.42, "Mo1–C18": 2.24, "C9–C18": 1.43, "C16–C18": 1.43, "C20–C24": 1.52, "Mo1–C27": 2.41, "C24–C27": 1.46, "Mo1–C28": 2.38, "C27–C28": 1.47, "Mo1–C30": 2.38, "C28–C30": 1.47, "Mo1–C32": 2.28, "C30–C32": 1.47, "Mo1–C34": 2.37, "C32–C34": 1.46, "Mo1–C36": 2.34, "C27–C36": 1.46, "C34–C36": 1.46}, "bader_charge_e": -1.0, "bader_charges_e": {"Mo1": 1.07, "C2": 0.03, "C6": 0.07, "C9": -0.11, "C10": -0.14, "C12": -0.13, "C14": -0.12, "C16": -0.14, "C18": -0.14, "C20": 0.03, "C24": -0.08, "C27": -0.17, "C28": -0.27, "C30": -0.28, "C32": -0.26, "C34": -0.23, "C36": -0.26}, "work_function_eV": {"the_layer_alone": 3.08, "with_it": 3.16}, "wavenumbers_cm-1": "838i 42 42 46 72 92 99 104 112 137 169 181 186 218 233 250 259 270 276 292 327 348 352 364 373 386 408 416 440 465 487 504 526 534 556 581 614 709 718 738 752 761 766 771 788 790 801 808 828 849 882 933 944 950 956 971 978 998 999 1041 1050 1057 1066 1079 1100 1102 1111 1163 1165 1234 1241 1261 1277 1286 1315 1332 1336 1344 1353 1364 1372 1385 1394 1412 1422 1424 1435 1437 1440 1455 1457 1648 2895 2911 2922 2937 2975 2991 2998 2998 3004 3052 3060 3065 3067 3074 3075 3079 3089 3104 3115", "to_the_nearest_spectators_Å": ["H37–H(l) 1.87", "H33–H(l) 1.98", "H31–N(l) 2.31"]}}, "notes": ["Mo(PhEt)2* is bound differently on the clean face (C to 1 Mo (×3); C to 3 Mo; C to 2 Mo), so the two faces' values are of unlike states.", "In RPBE the reactant lies above the free molecule at this structure, so barriers and rates from that state mean little there."], "doubts": ["The barrier to getting through the layer from the gas has no estimate here, and may be what limits this step.", "Some of these results are doubtful; see the notes after them."], "notes_on_the_results": {"doubts": ["Mo(PhEt)2* had the program's warning on its electronic state: density in vacuum."]}, "run_times": ["a search for a fragment's layers with the learned potential PET-MAD (158 atoms): 1,638 s on 16 vCPUs (AMD EPYC).", "anneals by molecular dynamics, and relaxations with a learned potential, and not DFT (132 atoms): 91 s on one shared H100.", "relaxations with a learned potential, and not DFT (132 atoms): 2 s on one shared H100.", "rev-vdW-DF2 relaxation of a slab in our DFT code, 5 runs (132 atoms): 108 to 172 s each on 16 vCPUs (AMD EPYC).", "rev-vdW-DF2 single point on a slab in our DFT code, with a search for lower electronic states, 2 runs (132 atoms): 95 to 400 s each on 16 vCPUs (AMD EPYC).", "a search for a fragment's poses with the learned potential PET-MAD (137 atoms): 719 s on 16 vCPUs (AMD EPYC).", "a search for a step's saddles with the learned potential PET-MAD, 2 runs (137 to 169 atoms): 713 to 2,575 s each on 16 vCPUs (AMD EPYC, Intel Xeon).", "a search for a fragment's poses among spectators with the learned potential PET-MAD (169 atoms): 758 s on 16 vCPUs (Intel Xeon).", "rev-vdW-DF2 search for a saddle and its ends in our DFT code, with the learned potential PET-MAD choosing the steps (169 atoms): 2,228 s on 16 vCPUs (AMD EPYC).", "a run of our DFT code that needed more memory, 2 runs (132 to 169 atoms): 326 to 400 s each on 16 vCPUs (AMD EPYC).", "rev-vdW-DF2 single point on a slab in our DFT code, with a search for lower electronic states, 2 runs (132 to 169 atoms): 460 to 779 s each on 32 vCPUs (Intel Xeon).", "r²SCAN+rVV10 single point on a slab in our DFT code, with a search for lower electronic states, 2 runs (132 to 169 atoms): 609 to 866 s each on 16 vCPUs (AMD EPYC, Intel Xeon).", "optB88-vdW single point on a slab in our DFT code, with a search for lower electronic states, 2 runs (132 to 169 atoms): 213 to 225 s each on 16 vCPUs (AMD EPYC).", "RPBE single point on a slab in our DFT code, with a search for lower electronic states, 2 runs (132 to 169 atoms): 136 to 140 s each on 16 vCPUs (AMD EPYC).", "rev-vdW-DF2 force constants of an adsorbate by finite differences in our DFT code, 7 runs (169 atoms): 1,657 to 5,205 s each on 16 vCPUs (AMD EPYC, Intel Xeon)."]}